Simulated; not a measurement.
{"formula": "RbLuNiS3", "space_group": "P2_1/m", "property": "relaxed structure and formation energy", "method": {"name": "r²SCAN+rVV10", "program": "dft"}, "notes": ["A learned potential took the relaxation's first steps, and DFT finished it. No distortion of lower symmetry was looked for, except any that an order of spins or orbitals brings, so the crystal may be unstable against one.", "The hull is built from a list of measured and predicted phases of these elements, in the same method. Most of those were relaxed by a learned potential and then loosely by DFT, which in a few left the potential's cell as it was.", "In our tests the cohesive energies of 22 transition metals missed by 0.4 eV per atom on average, and a compound carries its elements' errors in proportion.", "A label such as S1 counts that element's sites, in the structure's order.", "Our list of phases has no other structure of this formula, so none was compared.", "Its gap is called direct or indirect in the zone of the magnetic cell, which is twice as large as the crystal's primitive cell and folds its bands.", "r²SCAN's large moments can open a gap in a chalcogenide or pnictide of Fe, Co or Ni that is really a metal, as FeSe is, though a real gap may also be over twice as wide.", "r²SCAN+rVV10 can choose the wrong magnetic order, or give one to a crystal that really has none."], "caution": "Some of these results are doubtful; see the notes after them.", "values": {"formation_energy_eV_per_atom": -1.517, "energy_above_hull_meV_per_atom": 71, "cohesive_energy_eV_per_atom": 4.78, "band_gap_eV": 0.17, "gap_is_direct": false, "least_direct_gap_eV": 0.26, "density_g_per_cm3": 4.65, "volume_Å3_per_atom": 24.73, "magnetic_order": "antiferromagnetic", "kind_of_order_is_decided_in_this_method": true, "net_moment_μB_per_formula_unit": 0.0, "dimensions_of_bonding": 3, "is_polar": false, "nearest_neighbours_Å": {"Ni–S": 2.24, "Lu–S": 2.62, "Rb–S": 3.29}, "neighbours": {"Rb": "7 S (2 at 3.29, 3 at 3.35 and 2 at 3.47 Å)", "Lu": "6 S (1 at 2.62, 4 at 2.67 and 1 at 2.77 Å) [LuS₆ octahedron, angles 83 to 96°]", "Ni": "4 S (1 at 2.24, 2 at 2.25 and 1 at 2.27 Å) and 2 Ni at 2.66 Å [NiS₄ tetrahedron, angles 106 to 118°]", "S1": "1 Ni at 2.27 Å, 2 Lu at 2.67 Å and 3 Rb at 3.35 Å", "S2": "3 Lu (1 at 2.62 and 2 at 2.67 Å) and 2 Rb at 3.29 Å", "S3": "3 Ni (1 at 2.24 and 2 at 2.25 Å), 1 Lu at 2.77 Å and 2 Rb at 3.47 Å"}, "shortest_distances_of_other_pairs_Å": {"Lu–Ni": 3.33, "Lu–Lu": 3.75, "Rb–Ni": 3.8, "Rb–Rb": 3.87}, "lowest_mixture_of_other_formulas": [{"formula": "RbLuS2", "space_group": "R-3m", "share_of_atoms": 0.667, "formation_energy_eV_per_atom": -2.129, "structure_is_from": "the Materials Project"}, {"formula": "NiS", "space_group": "P6_3/mmc", "share_of_atoms": 0.333, "formation_energy_eV_per_atom": -0.506}], "energy_above_that_mixture_meV_per_atom": 71}, "structure": {"cell": {"a": 8.875, "b": 3.869, "c": 9.172, "beta": 109.6}, "sites": [["Rb", "2e", 0.2034, 0.25, 0.2353], ["Lu", "2e", 0.6672, 0.25, 0.1403], ["Ni", "2e", 0.0798, 0.25, 0.5935], ["S", "2e", 0.1232, 0.25, 0.8516], ["S", "2e", 0.5315, 0.25, 0.8383], ["S", "2e", 0.8177, 0.25, 0.458]], "relaxed_in": "r²SCAN+rVV10", "before_relaxation": {"source": "a calculated one from the Open Quantum Materials Database", "space_group": "P2_1/m", "cell": {"a": 8.908, "b": 3.875, "c": 9.351, "beta": 110.1}, "sites": [["Rb", "2e", 0.2079, 0.25, 0.2392], ["Lu", "2e", 0.669, 0.25, 0.1395], ["Ni", "2e", 0.0774, 0.25, 0.5968], ["S", "2e", 0.1212, 0.25, 0.8516], ["S", "2e", 0.5313, 0.25, 0.8411], ["S", "2e", 0.8201, 0.25, 0.4539]]}}, "notes_on_the_results": {"notes": ["Through its 6 S, Lu shares edges with 4 Lu and 2 Ni, and a corner with 1 Ni. Through its 4 S, Ni shares edges with 2 Lu and 2 Ni, and corners with 1 Lu and 2 Ni (Ni–S–Ni 118°). That count leaves out Rb.", "The formation energy is relative to bcc Rb, hcp Lu (ferromagnetic in r²SCAN+rVV10, unlike the real metal; the moments lower that metal by about 25 meV per Lu atom), ferromagnetic fcc Ni and orthorhombic S₈.", "In its magnetic order, a distortion strains the crystal by up to 0.6% and shifts atoms by up to 0.02 Å, which is averaged out in the structure that is given."], "on_the_method": {"known_error": "On compounds with a large volume per atom in our tests, it missed measured formation enthalpies by 0.06 eV per atom and volumes by 1.7% on average. Its competing phases and elements may have used any of our builds. Put on one zero, their energies agreed within 0.13 meV per atom in nine of ten, but about one magnetic run in fifty ended in another state."}}, "run_times": {"relaxation_and_ground_state": ["The learned potential PET-OMat, first guess at the structure, which DFT may not use (12 atoms): 9 s on 4 vCPUs (Intel Xeon).", "r²SCAN+rVV10 single point (12 atoms, 36 k-points, spin-polarised): 24 s on 4 vCPUs (Intel Xeon).", "r²SCAN+rVV10 single point, 19 runs: from 10 s (12 atoms, 150 k-points, light settings) to 1.9 min (24 atoms, 192 k-points, spin-polarised) on 16 vCPUs, summing to 11 min.", "r²SCAN+rVV10 relaxation, 4 runs (spin-polarised): from 20 s (12 atoms, 120 k-points, 7 steps) to 73 s (12 atoms, 384 k-points, 5 steps) on 16 vCPUs, summing to 3.8 min.", "r²SCAN+rVV10 single point with band energies, 3 runs (24 atoms, 192 k-points, spin-polarised): from 3.2 min (bands at 53 k-points) to 4.4 min (bands at 150 k-points) on 16 vCPUs (Intel Xeon), summing to 11 min.", "Together these used 7.0 vCPU-hours."]}}